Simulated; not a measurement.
{"formula": "Pb2Cu7(AsO4)6", "space_group": "P-1", "property": "relaxed structure and formation energy", "method": {"name": "r²SCAN", "program": "our DFT code", "known_error": "On oxides and halides in our tests, it missed measured formation enthalpies by 0.07 eV per atom and volumes by 1% on average. Its competing phases and elements may have used any of our builds. Put on one zero, their energies agreed within 0.13 meV per atom in nine of ten, but about one magnetic run in fifty ended in another state."}, "notes": ["A learned potential took the relaxation's first steps, and DFT finished it. No distortion of lower symmetry was looked for, except any that an order of spins or orbitals brings, so the crystal may be unstable against one.", "The values with spin–orbit coupling rest on a further run, with no atom moved and the spins started along c. All the others leave it out. In our tests on six compounds, our DFT code and VASP differed by 0.01 eV per atom on average in the coupling's effect on the formation energy.", "The hull is built from a list of measured and predicted phases of these elements, in the same method. Most of those were relaxed by a learned potential and then loosely by DFT, which in a few left the potential's cell as it was.", "In our tests the cohesive energies of 22 transition metals missed by 0.4 eV per atom on average, and a compound carries its elements' errors in proportion.", "Without spin–orbit coupling, which lowers free atoms of Tl, Pb, Bi and Po, the cohesive energy is too high.", "A label such as Cu1 counts that element's sites, in the structure's order.", "The formation energy is relative to fcc Pb, fcc Cu, black As (not its usual form) and O₂ molecules.", "Our list of phases has no other structure of this formula, so none was compared.", "r²SCAN binds monovalent Cu in oxides too weakly against divalent Cu and the metal, by about 0.1 eV for each Cu atom in our test against measurement. So it makes Cu₂O unstable against CuO and Cu, though the real one is stable.", "r²SCAN can choose the wrong magnetic order, or give one to a crystal that really has none."], "caution": "Some of these results are doubtful; see the notes after them.", "structure": {"cell": {"a": 5.173, "b": 8.353, "c": 11.285, "alpha": 90.33, "beta": 90.59, "gamma": 93.33}, "sites": [["Pb", "2i", 0.4997, 0.5394, 0.3306], ["Cu", "1a", 0, 0, 0], ["Cu", "1e", 0.5, 0.5, 0], ["Cu", "1f", 0.5, 0, 0.5], ["Cu", "2i", 0.0188, 0.7191, 0.8342], ["Cu", "2i", 0.0357, 0.0806, 0.6792], ["As", "2i", 0.027, 0.6607, 0.1147], ["As", "2i", 0.0347, 0.7298, 0.5521], ["As", "2i", 0.4821, 0.0811, 0.2201], ["O", "2i", 0.109, 0.3402, 0.3216], ["O", "2i", 0.1199, 0.7816, 0.9983], ["O", "2i", 0.127, 0.7481, 0.2422], ["O", "2i", 0.1835, 0.9173, 0.5803], ["O", "2i", 0.1874, 0.2481, 0.5553], ["O", "2i", 0.1977, 0.492, 0.1025], ["O", "2i", 0.2303, 0.0968, 0.1236], ["O", "2i", 0.2693, 0.609, 0.5138], ["O", "2i", 0.2925, 0.0469, 0.8156], ["O", "2i", 0.291, 0.3947, 0.8788], ["O", "2i", 0.328, 0.0229, 0.3495], ["O", "2i", 0.3766, 0.7294, 0.7749]], "relaxed_in": "r²SCAN", "before_relaxation": {"source": "a calculated one from the Materials Project", "space_group": "P-1", "cell": {"a": 5.245, "b": 8.505, "c": 11.431, "alpha": 90.57, "beta": 90.86, "gamma": 93.26}, "sites": [["Pb", "2i", 0.4986, 0.5388, 0.3316], ["Cu", "1a", 0, 0, 0], ["Cu", "1e", 0.5, 0.5, 0], ["Cu", "1f", 0.5, 0, 0.5], ["Cu", "2i", 0.0185, 0.7171, 0.8341], ["Cu", "2i", 0.0325, 0.0796, 0.6806], ["As", "2i", 0.0242, 0.6597, 0.1146], ["As", "2i", 0.0344, 0.7298, 0.552], ["As", "2i", 0.4846, 0.0798, 0.2206], ["O", "2i", 0.1115, 0.34, 0.3214], ["O", "2i", 0.1163, 0.7824, 0.9982], ["O", "2i", 0.127, 0.7449, 0.2441], ["O", "2i", 0.1858, 0.9182, 0.5817], ["O", "2i", 0.1902, 0.2481, 0.5559], ["O", "2i", 0.1974, 0.4905, 0.1012], ["O", "2i", 0.2314, 0.0978, 0.1229], ["O", "2i", 0.2696, 0.6078, 0.5139], ["O", "2i", 0.2898, 0.0497, 0.8153], ["O", "2i", 0.2957, 0.3967, 0.8767], ["O", "2i", 0.3272, 0.0196, 0.3504], ["O", "2i", 0.3746, 0.7299, 0.7748]]}}, "values": {"formation_energy_eV_per_atom": -1.171, "energy_above_hull_meV_per_atom": 0, "cohesive_energy_eV_per_atom": 4.2, "band_gap_eV": 1.13, "gap_is_direct": false, "least_direct_gap_eV": 1.28, "density_g_per_cm3": 5.77, "volume_Å3_per_atom": 12.48, "magnetic_order": "ferrimagnetic", "kind_of_order_is_decided_in_this_method": true, "net_moment_μB_per_formula_unit": 1.0, "formation_energy_with_spin_orbit_eV_per_atom": -1.152, "band_gap_with_spin_orbit_eV": 1.12, "dimensions_of_bonding": 3, "is_polar": false, "nearest_neighbours_Å": {"As–O": 1.67, "Cu–O": 1.91, "Pb–O": 2.48}, "neighbours": {"Pb": "8 O at 2.48 to 3.01 Å", "Cu1": "6 O (4 at 1.96 and 2 at 2.60 Å)", "Cu2": "4 O (2 at 1.91 and 2 at 1.95 Å) [CuO₄ square]", "Cu3": "6 O (2 at 1.92, 2 at 1.97 and 2 at 2.77 Å) [CuO₄ square, angles 86 to 94°]", "Cu4 and Cu5": "5 O at 1.92 to 2.16 Å [distorted CuO₅ trigonal bipyramid]", "As1, As2 and As3": "4 O at 1.67 to 1.73 Å [AsO₄ tetrahedron, angles 103 to 117°]", "O1, O10 and O12": "1 As at 1.69 to 1.71 Å, 1 Cu at 1.91 to 1.97 Å (As–O–Cu 113 to 127°) and 1 Pb at 2.54 to 2.66 Å", "O2, O4, O7 and O11": "1 As at 1.70 to 1.73 Å and 2 Cu at 1.92 to 2.12 Å", "O3": "1 As at 1.67 Å, 1 Cu at 1.92 Å (As–O–Cu 126°) and 1 Pb at 2.85 Å", "O5": "1 As at 1.68 Å, 2 Cu at 2.11 and 2.77 Å and 1 Pb at 2.65 Å", "O6": "1 As at 1.71 Å, 2 Cu at 1.95 and 2.16 Å and 1 Pb at 3.01 Å", "O8": "1 As at 1.68 Å and 2 Pb at 2.48 and 2.49 Å", "O9": "1 As at 1.68 Å and 2 Cu at 2.05 and 2.60 Å"}, "shortest_distances_of_other_pairs_Å": {"Cu–Cu": 3.0, "Pb–Cu": 3.74, "Pb–Pb": 3.88}, "lowest_mixture_of_other_formulas": [{"formula": "PbCuAs2O7", "space_group": "P2_1/c", "share_of_atoms": 0.564, "formation_energy_eV_per_atom": -1.29, "structure_is_from": "the Materials Project"}, {"formula": "Cu3(AsO4)2", "space_group": "P-1", "share_of_atoms": 0.333, "formation_energy_eV_per_atom": -1.077, "structure_is_from": "the Materials Project"}, {"formula": "CuO", "space_group": "C2/c", "share_of_atoms": 0.103, "formation_energy_eV_per_atom": -0.771, "structure_is_from": "the Materials Project"}], "energy_above_that_mixture_meV_per_atom": -5}, "notes_on_the_results": {"notes": ["Through its 8 O, Pb shares edges with 1 Pb, 2 Cu and 1 As, and corners with 4 Cu and 6 As. Through its 4 to 6 O, each Cu shares edges with 0 to 2 Pb and 0 to 2 Cu, and corners with 0 to 2 Pb, 1 to 2 Cu (Cu–O–Cu 104 to 127°) and 4 to 6 As. Through its 4 O, As1 shares an edge with 1 Pb, and corners with 1 Pb and 6 Cu. Through its 4 O, As2 shares corners with 4 Pb and 5 Cu. Through its 4 O, As3 shares corners with 1 Pb and 7 Cu.", "The relaxed crystal is itself among the listed phases, one from the Materials Project, and the Materials Project or the COD lists a sample in its space group.", "The band gap runs from the top of the valence bands at a point near k = (0.02, 0.29, 0.08) in the minority spin to the bottom of the conduction bands at Γ in the other. At their nearest, the two edges' k-points lie 0.23 Å⁻¹ apart. The least direct gap within one spin lies at the zone-boundary point k = (0, 0.5, 0). Here k is in the reciprocal axes of the conventional cell.", "Without a U, the gap in r²SCAN of a compound with moments on an open d shell can be several times too narrow."]}, "run_times": {"relaxation_and_ground_state": ["The learned potential PET-MAD, first guess at the structure, which DFT may not use (39 atoms): 16 s on 4 vCPUs (AMD EPYC).", "Our DFT code, r²SCAN single point, 63 runs: from 14 s (39 atoms, 36 k-points, light settings) to 2.2 min (78 atoms, 48 k-points, spin-polarised) on 16 vCPUs, summing to 37 min.", "Our DFT code, r²SCAN relaxation, 3 runs (spin-polarised, 7 steps): from 40 s (39 atoms, 20 k-points) to 74 s (78 atoms, 18 k-points) on 16 vCPUs (AMD EPYC), summing to 3.0 min.", "Our DFT code, r²SCAN single point with band energies, 3 runs (39 atoms, spin-polarised): from 23 s (12 k-points, bands at 19 k-points) to 96 s (96 k-points, bands at 51 k-points) on 16 vCPUs (AMD EPYC), summing to 3.5 min.", "Our DFT code, r²SCAN+SOC single point with band energies (39 atoms, 12 k-points, bands at 19 k-points): 1.8 min on 16 vCPUs (AMD EPYC).", "Together these used 12 vCPU-hours."]}}